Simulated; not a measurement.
{"formula": "Cd4BeTe5", "space_group": "I-4", "property": "quasiparticle band gap", "method": {"name": "G₀W₀ from r²SCAN, without phonons or spin–orbit coupling, but for the values that name the coupling", "program": "dft", "known_error": "In our tests on 16 semiconductors with heavy atoms, none an oxide, G₀W₀ from r²SCAN missed the measured band gap by 0.2 eV on average without spin–orbit coupling, and by 0.13 with it."}, "notes": ["For the gap with spin–orbit coupling, each band edge is moved as the coupling moves it in r²SCAN.", "The DFT code gives the quasiparticle levels, and our own scripts extrapolate them in plane waves and k-points and interpolate them onto a denser mesh of k-points."], "values": {"band_gap_eV": 2.23, "gap_type": "direct", "valence_top_at": "Γ", "conduction_bottom_at": "Γ", "least_direct_gap_eV": 2.23, "numerical_error_eV": 0.06, "quasiparticle_weight_at_valence_top": 0.78, "quasiparticle_weight_at_conduction_bottom": 0.8, "gap_between_the_same_states_in_r²SCAN_eV": 1.63, "gap_between_the_same_states_with_bare_exchange_eV": 7.0, "band_gap_with_spin_orbit_eV": 1.96, "least_direct_gap_with_spin_orbit_eV": 1.96}, "structure": {"cell": {"a": 9.977, "c": 6.362}, "sites": [["Cd", "8g", 0.1027, 0.2914, 0.4993], ["Be", "2a", 0, 0, 0], ["Te", "2c", 0, 0.5, 0.25], ["Te", "8g", 0.0872, 0.817, 0.7801]], "relaxed_in": "r²SCAN+rVV10", "starting_structure": "a calculated one, made by putting other elements into a structure from the Materials Project or the Crystallography Open Database and relaxing it with the learned potential PET-OMat"}, "ground_state": {"method": "r²SCAN+rVV10", "program": "dft", "energy_above_hull_meV_per_atom": 11, "band_gap_eV": 1.59, "band_gap_with_spin_orbit_eV": 1.33, "magnetic_order": "none"}, "notes_on_the_results": {"notes": ["G₀W₀ starts from r²SCAN without rVV10, whose gap on this structure is 1.63 eV.", "On 45 k-points, with the screening and the empty bands cut off at 100 eV, G₀W₀'s gap is an unconverged 2.16 eV. Extrapolating the mesh, from 27 and 45 points, changes that by +0.02 eV. Extrapolating the basis, by runs with harder PAW files and cutoffs of up to 260 eV on a coarser mesh, and by a remainder that is fitted to higher cutoffs in small cells, changes it by +0.05 eV. The numerical error is about ±0.06 eV, mostly from the basis."]}, "run_times": {"this_property": ["G₀W₀@r²SCAN quasiparticle energies with their ground state, 4 runs (10 atoms): from 14 s (3 k-points, 800 bands, 100 eV screening cutoff) to 76 s (3 k-points, 1,606 bands, 165 eV screening cutoff) on 4 vCPUs (AMD EPYC), summing to 2.4 min.", "G₀W₀@r²SCAN quasiparticle energies with their ground state, 3 runs (10 atoms): from 48 s (45 k-points, 800 bands, 100 eV screening cutoff) to 2.6 min (3 k-points, 3,096 bands, 260 eV screening cutoff) on 16 vCPUs (AMD EPYC), summing to 4.5 min.", "r²SCAN+rVV10 single point with band energies (10 atoms, 32 k-points, bands at 9 k-points): 6 s on 16 vCPUs (AMD EPYC).", "r²SCAN single point, 2 runs (10 atoms): 14 s (32 k-points) and 29 s (160 k-points) on 4 vCPUs (Intel Xeon).", "r²SCAN single point with band energies, 2 runs (10 atoms, 32 k-points): 9 s (bands at 3 k-points) and 16 s (bands at 45 k-points) on 4 vCPUs (Intel Xeon 6975P-C).", "r²SCAN+SOC single point with band energies (10 atoms, 32 k-points, with a search for the band edges over many further k-points): 12 s on 16 vCPUs (AMD EPYC).", "Together these used 90 vCPU-minutes."]}}